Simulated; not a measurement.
{"formula": "PdIn3Sn", "space_group": "C2/m", "property": "electric field gradients and quadrupole couplings", "method": {"name": "r²SCAN", "program": "our DFT code", "known_error": "In our tests on 74 crystals, 83 quadrupole couplings of various elements lay typically 10% from the measured ones, and within 25% four times in five, though small ones can be far off."}, "notes": ["The gradients are for atoms at rest. Vzz is the tensor's principal value of largest size. A coupling is the size of eQVzz/h, for the isotope's tabulated quadrupole moment Q (Stone, IAEA, INDC(NDS)-0833, 2021). A site's number counts its element's sites in the structure's order.", "Spin–orbit coupling is left out, which can move the gradients at and beside In and Sn. In our tests it moved some heavy elements' by next to nothing, and Bi's in Bi₂Se₃ by over half.", "The gradient at Pd is what is left of large parts that cancel. In our repeats of gradients over 0.3 × 10²¹ V/m² that passed our other checks, our DFT code's and VASP's sizes differed by over a quarter at 3 of 36 sites of Pd and 12 of 55 of Pt.", "The remaining notes are on the crystal's structure and ground state.", "r²SCAN puts grey tin, the reference for Sn, about 0.1 eV per atom too far below white tin, the metal (against the real difference in Mehl et al., arXiv:2010.07168). So a metal's formation energy can be about 0.1 eV too high for each Sn atom, as our fit to measured intermetallics also finds, with a wide scatter. That changes its energy above the hull only where elemental Sn is a competing phase."], "caution": "Some of these results are doubtful; see the notes after them.", "structure": {"cell": {"a": 11.084, "b": 8.707, "c": 6.611, "beta": 130.28}, "sites": [["Pd", "4i", 0.2423, 0, 0.1182], ["In", "4i", 0.4506, 0, 0.6727], ["In", "8j", 0.2224, 0.3024, 0.1945], ["Sn", "4i", 0.0721, 0, 0.3046]], "relaxed_in": "r²SCAN", "starting_structure": "a calculated one from the Alexandria database"}, "values": {"sites": {"Pd": {"Vzz_1e21_V_per_m2": 1.29, "asymmetry": 0.81, "isotope": "105Pd", "quadrupole_coupling_size_MHz": 20.5, "highest_NQR_line_MHz": 5.6}, "In1": {"Vzz_1e21_V_per_m2": 12.6, "asymmetry": 0.47, "Vzz_axis": "along b", "isotope": "115In", "quadrupole_coupling_size_MHz": 235, "highest_NQR_line_MHz": 38.5}, "In2": {"Vzz_1e21_V_per_m2": 9.63, "asymmetry": 0.83, "Vzz_axis": "at 90° to its shortest bond (to Pd)", "isotope": "115In", "quadrupole_coupling_size_MHz": 180, "highest_NQR_line_MHz": 28.2}, "Sn": {"Vzz_1e21_V_per_m2": -4.51, "asymmetry": 0.77}}}, "ground_state": {"method": "r²SCAN", "program": "our DFT code", "energy_above_hull_meV_per_atom": 113, "magnetic_order": "none"}, "notes_on_the_results": {"notes": ["By Löwdin's projections, In1's p orbital along the axis of Vzz holds 0.53 electrons, and the two across it 0.66 each on average; In2's p orbital along the axis of Vzz holds 0.54 electrons, and the two across it 0.64 each on average. These counts move charge from anions to cations, so they compare only between sites with like neighbours, and to about 0.03 electron. In our tests an imbalance of under 0.2 electron followed the gradient poorly.", "At Pd and Sn, a coarser mesh of k-points may change the gradient by up to a quarter, or by 0.04 × 10²¹ V/m² where it is small.", "Where the asymmetry is near 1, Vzz's sign and axis say little."]}, "run_times": {"this_property": ["Our DFT code, r²SCAN single point with electric field gradients, 2 runs (10 atoms): 24 s (768 k-points) and 54 s (1,600 k-points) on 16 vCPUs (Intel Xeon).", "Our DFT code, r²SCAN single point (10 atoms, 360 k-points): 35 s on 16 vCPUs (Intel Xeon).", "Together these used 30 vCPU-minutes."]}}